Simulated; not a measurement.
{"formula": "KOCN", "space_group": "R3m", "property": "electric field gradients and quadrupole couplings", "method": {"name": "r²SCAN", "program": "dft", "known_error": "In our tests on 74 crystals, 83 quadrupole couplings of various elements lay typically 10% from the measured ones, and within 25% four times in five, though small ones can be far off."}, "notes": ["The gradients are for atoms at rest. Vzz is the tensor's principal value of largest size. A coupling is the size of eQVzz/h, for the isotope's tabulated quadrupole moment Q (Stone, IAEA, INDC(NDS)-0833, 2021).", "The remaining notes are on the crystal's structure and ground state.", "The gap in r²SCAN is typically 20 to 30% too narrow, by our tests."], "caution": "The crystal's structure or ground state is in some doubt; see the notes after the results.", "values": {"sites": {"K": {"Vzz_1e21_V_per_m2": 1.02, "asymmetry": 0.0, "isotope": "39K", "quadrupole_coupling_size_MHz": 1.49, "highest_NQR_line_MHz": 0.746}, "C": {"Vzz_1e21_V_per_m2": -2.99, "asymmetry": 0.0}, "O": {"Vzz_1e21_V_per_m2": 11.5, "asymmetry": 0.0, "isotope": "17O", "quadrupole_coupling_size_MHz": 7.11, "highest_NQR_line_MHz": 2.13}, "N": {"Vzz_1e21_V_per_m2": -1.24, "asymmetry": 0.0, "Vzz_axis": "along c (towards a neighbouring C)", "isotope": "14N", "quadrupole_coupling_size_MHz": 0.614, "highest_NQR_line_MHz": 0.461}}}, "structure": {"cell": {"a": 4.149, "c": 15.941}, "sites": [["K", "3a", 0, 0, 0], ["C", "3a", 0, 0, 0.4977], ["O", "3a", 0, 0, 0.5741], ["N", "3a", 0, 0, 0.4233]], "relaxed_in": "r²SCAN", "starting_structure": "a calculated one from the Open Quantum Materials Database"}, "ground_state": {"method": "r²SCAN", "program": "dft", "energy_above_hull_meV_per_atom": 64, "magnetic_order": "none"}, "notes_on_the_results": {"notes": ["By Löwdin's projections, N's p orbital along the axis of Vzz holds 1.43 electrons, and the two across it 1.33 each on average. These counts move charge from anions to cations, so they compare only between sites with like neighbours, and to about 0.03 electron. In our tests an imbalance of under 0.2 electron followed the gradient poorly.", "The remaining notes are on the crystal's structure and ground state.", "The crystal lies 64 meV per atom above another structure of this formula, one from our own calculations in space group R-3c."]}, "run_times": {"this_property": ["r²SCAN single point with electric field gradients (4 atoms, 675 k-points): 8 s on 4 vCPUs (Intel Xeon).", "r²SCAN single point (4 atoms, 675 k-points): 8 s on 4 vCPUs (Intel Xeon).", "Together these used 64 vCPU-seconds."]}}